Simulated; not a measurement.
{"formula": "Bi2ScCrO6", "space_group": "P2_1/c", "property": "magnetic ordering temperature, exchange couplings and magnons", "method": {"name": "r²SCAN+U (U = 1 eV on Cr) fit to collinear orders' energies, with a classical Monte Carlo", "program": "The DFT code and UppASD 6.0.2", "known_error": "On oxides and fluorides with a U it was mostly too low, and came within a quarter of the measured ordering temperature for 7 of 9 in our first test but only 1 of 11 in a second, where it gave 0.1 to 2 times the measured one, and it was far too high for a ferromagnetic iodide."}, "notes": ["These values belong to the calculated collinear order, which may well not be the real one, and another order would have others.", "The couplings are from the energies of collinear orders, with the relaxed crystal held. 17 runs were made, in cells of up to 40 atoms. The k-meshes have 18 to 36 points.", "The Curie–Weiss temperature is much rougher than an ordering temperature, and can have the wrong sign where couplings compete.", "A coupling's neighbours are the number of such pairs that an atom of its first site has, on average.", "With the same couplings, quantum spins S would have mean-field and Curie–Weiss temperatures (S + 1)/S times as large as these classical ones.", "With a U the couplings and magnons may still be too strong. Classical spins order too low, which can hide that in the temperature.", "The values leave out spin–orbit coupling.", "The remaining notes are on the crystal's structure and ground state.", "In our tests on oxides, the gap in r²SCAN with a U missed measured ones by 0.5 eV on average, and was about as often too wide as too narrow.", "With spin–orbit coupling a gap in r²SCAN+U is usually too narrow, so it needn't be nearer the real one than the gap without.", "r²SCAN+U can choose the wrong magnetic order, or give one to a crystal that really has none."], "caution": "Some of these results are doubtful; see the notes after them.", "structure": {"cell": {"a": 5.471, "b": 5.72, "c": 9.595, "beta": 124.7}, "sites": [["Bi", "4e", 0.2582, 0.0453, 0.7492], ["Sc", "2a", 0, 0, 0], ["Cr", "2d", 0.5, 0, 0.5], ["O", "4e", 0.1552, 0.0291, 0.2568], ["O", "4e", 0.2451, 0.6906, 0.0476], ["O", "4e", 0.364, 0.2029, 0.0489]], "relaxed_in": "r²SCAN+U (U = 1 eV on Cr)", "starting_structure": "a calculated one from the Alexandria database"}, "values": {"neel_temperature_K": 4.3, "mean_field_temperature_K": 6.9, "curie_weiss_temperature_K": -8.0, "model_keeps_the_order": true, "magnon_bandwidth_meV": 1.8, "fastest_magnon_speed_km_per_s": 0.81, "mean_spins_with_what_they_induce_μB": {"Cr": 3.0}, "chief_couplings": [{"pair": "Cr–Cr", "distance_Å": 5.47, "neighbours": 2, "spins": "parallel", "J_meV": 0.19}, {"pair": "Cr–Cr", "distance_Å": 5.59, "neighbours": 4, "spins": "opposed", "J_meV": -0.29}, {"pair": "Cr–Cr", "distance_Å": 5.59, "neighbours": 4, "spins": "opposed", "J_meV": -0.19}, {"pair": "Cr–Cr", "distance_Å": 5.72, "neighbours": 2, "spins": "parallel", "J_meV": -0.28}, {"pair": "Cr–Cr", "distance_Å": 7.92, "neighbours": 2, "spins": "parallel", "J_meV": 0.02}]}, "ground_state": {"method": "r²SCAN+U", "program": "dft", "energy_above_hull_meV_per_atom": 34, "magnetic_order": "antiferromagnetic"}, "notes_on_the_results": {"notes": ["They are fitted to E = −Σ J e·e over pairs of unit vectors, so a positive J favours parallel spins. There are 6 couplings, out to 7.9 Å, which take in those of longer bonds. Of the couplings, 1 is too small to tell from none, and taken as none. The fit misses the energies by 0.02 meV per spin, where those energies span 1.9 meV per spin. So large a misfit could hide weak couplings that matter, so the results are rough.", "All of one atom's couplings add up to: Cr +1.78 meV. In such a sum each counts as positive where it favours this order. In the model, parallel spins lie 1.9 meV per spin above this order, with the structure held.", "Cooled in UppASD, the model ends in a spiral or canted state, under 0.01 meV per spin below this order. That gain is only 0.2% of the cooled state's energy. In that state the Cr–Cr pairs at 5.59 Å that are opposed in this order have a mean cosine of −0.92, and the Cr–Cr pairs at 5.72 Å that are parallel in this order have a mean cosine of +0.71. That is so near to this order that it counts as the same.", "The magnons are from linear spin-wave theory without anisotropy. The long waves' speed in the slowest direction couldn't be settled."]}, "run_times": {"this_property": ["r²SCAN+U single point, 16 runs (spin-polarised): from 9 s (20 atoms, 36 k-points) to 63 s (40 atoms, 24 k-points) on 16 vCPUs (AMD EPYC), summing to 6.8 min.", "r²SCAN+U single point (20 atoms, 36 k-points, spin-polarised): 20 s on 4 vCPUs (AMD EPYC).", "UppASD, classical Heisenberg Monte Carlo temperature scan with the model's ground state and spin waves (2 spins and 14 couplings per cell, supercells of some thousands of spins): 25 s on 16 vCPUs (Intel Xeon).", "Together these used 2.0 vCPU-hours."]}}